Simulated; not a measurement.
{"formula": "Ba2MnNbO6", "space_group": "I4/mmm", "property": "magnetic ordering temperature, exchange couplings and magnons", "method": {"name": "r²SCAN+U (U = 1.7 eV on Mn) fit to collinear orders' energies, with a classical Monte Carlo", "program": "The DFT code and UppASD 6.0.2", "known_error": "On oxides and fluorides with a U it was mostly too low, and came within a quarter of the measured ordering temperature for 7 of 9 in our first test but only 1 of 11 in a second, where it gave 0.1 to 2 times the measured one, and it was far too high for a ferromagnetic iodide."}, "notes": ["These values belong to the calculated collinear order, which may well not be the real one, and another order would have others.", "The couplings are from the energies of collinear orders, with the relaxed crystal held. 14 runs were made, in cells of up to 40 atoms. The k-meshes have 32 to 64 points.", "The model leaves out anisotropy, which can hold a collinear order against a small gain.", "The Curie–Weiss temperature is much rougher than an ordering temperature, and can have the wrong sign where couplings compete.", "A coupling's neighbours are the number of such pairs that an atom of its first site has, on average.", "With the same couplings, quantum spins S would have mean-field and Curie–Weiss temperatures (S + 1)/S times as large as these classical ones.", "With a U the couplings and magnons may still be too strong. Classical spins order too low, which can hide that in the temperature.", "The remaining notes are on the crystal's structure and ground state.", "In our tests on oxides, the gap in r²SCAN with a U missed measured ones by 0.5 eV on average, and was about as often too wide as too narrow.", "r²SCAN+U can choose the wrong magnetic order, or give one to a crystal that really has none.", "With a U, an order of the d orbitals can distort a crystal far more than it really does."], "caution": "Some of these results are doubtful; see the notes after them.", "values": {"neel_temperature_K": null, "mean_field_temperature_K": null, "curie_weiss_temperature_K": -49, "model_keeps_the_order": false, "magnon_bandwidth_meV": null, "mean_spins_with_what_they_induce_μB": {"Mn": 4.0}, "chief_couplings": [{"pair": "Mn–Mn", "distance_Å": 5.6, "neighbours": 4, "spins": "opposed", "J_meV": -1.93}, {"pair": "Mn–Mn", "distance_Å": 5.84, "neighbours": 8, "spins": "half opposed", "J_meV": -0.39}, {"pair": "Mn–Mn", "distance_Å": 7.92, "neighbours": 2, "spins": "parallel", "J_meV": -1.31}, {"pair": "Mn–Mn", "distance_Å": 7.92, "neighbours": 2, "spins": "parallel", "J_meV": 0.46}]}, "structure": {"cell": {"a": 5.599, "c": 8.59}, "sites": [["Ba", "4d", 0, 0.5, 0.25], ["Mn", "2a", 0, 0, 0], ["Nb", "2b", 0, 0, 0.5], ["O", "4e", 0, 0, 0.2709], ["O", "8h", 0.2457, 0.2457, 0]], "relaxed_in": "r²SCAN+U (U = 1.7 eV on Mn)", "starting_structure": "a calculated one from the Materials Project"}, "ground_state": {"method": "r²SCAN+U", "program": "dft", "energy_above_hull_meV_per_atom": 1, "magnetic_order": "antiferromagnetic"}, "notes_on_the_results": {"notes": ["Some of its fitted couplings may be false, so none of these values can be relied on.", "They are fitted to E = −Σ J e·e over pairs of unit vectors, so a positive J favours parallel spins. There are 5 couplings, out to 7.9 Å, which take in those of longer bonds. The fit misses the energies by 0.04 meV per spin, where those energies span 9.3 meV per spin.", "All of one atom's couplings add up to: Mn +6.01 meV. In such a sum each counts as positive where it favours this order. In the model, parallel spins lie 9.3 meV per spin above this order, with the structure held.", "Cooled in UppASD, the model ends in a spiral or canted state, 0.44 meV per spin below this order. That gain is 12.8% of the cooled state's energy. In that state the Mn–Mn pairs at 5.60 Å that are opposed in this order have a mean cosine of −0.62, and the Mn–Mn pairs at 7.92 Å that are parallel in this order have a mean cosine of +0.39.", "In a classical Monte Carlo (UppASD) the cooled state orders at 13 K, against 27 K in mean field. Since that state isn't the collinear order that was calculated, neither of its temperatures is given as a value.", "The fit has strong couplings of opposite signs at about 7.9 Å. They may stand in for a longer bond that it lacks, in which case its ordering temperature and magnons may be far off.", "The remaining notes are on the crystal's structure and ground state.", "The crystal's relaxation began in space group Fm-3m with 10 atoms in the primitive cell, and didn't keep that symmetry."]}, "run_times": {"this_property": ["r²SCAN+U single point, 14 runs (spin-polarised): from 16 s (20 atoms, 64 k-points) to 74 s (40 atoms, 32 k-points) on 16 vCPUs (Intel Xeon), summing to 9.2 min.", "UppASD, classical Heisenberg Monte Carlo temperature scan with the model's ground state (2 spins and 16 couplings per cell, supercells of some thousands of spins): 26 s on 16 vCPUs (Intel Xeon).", "Together these used 2.6 vCPU-hours."]}}